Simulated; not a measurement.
{"formula": "SrTiTeO6", "space_group": "P312", "property": "effective masses", "method": {"name": "r²SCAN without spin–orbit coupling or phonons, as the bare bands' conductivity masses, averaged over each edge's carriers at 300 K", "program": "The DFT code and BoltzTraP2 26.3.1", "known_error": "We have no test on bands as narrow as its holes', whose masses depend strongly on the functional, and whose real carriers often hop as small polarons, while in our tests the electrons' masses of 12 semiconductors were 8% off HSE06's."}, "notes": ["A carrier's mass is the harmonic mean over directions.", "The distance to the next band is the least at one k-point, among the states within 0.1 eV of the edge.", "The remaining notes are on the crystal's structure and ground state.", "In a wide-gap oxide of Ti, V, Nb, Ta, Mo or W, the gap in r²SCAN is typically 0 to 15% below the measured edge of absorption, by our tests."], "values": {"electron_mass_mₑ": 0.96, "electron_masses_by_direction_mₑ": {"in the ab plane": 0.7, "along c": 3.5}, "electron_density_of_states_mass_mₑ": 1.1, "effective_density_of_conduction_states_at_300_K_per_cm3": 2.9e+19, "conduction_bottom_at": "Γ", "distance_to_the_next_conduction_band_eV": 1.1, "hole_mass_mₑ": 6.7, "hole_masses_by_direction_mₑ": {"in the ab plane": 9.6, "along c": 4.1}, "hole_density_of_states_mass_mₑ": 14, "effective_density_of_valence_states_at_300_K_per_cm3": 1.3e+21, "valence_top_at": "M", "distance_to_the_next_valence_band_eV": 0.18}, "structure": {"cell": {"a": 5.198, "c": 5.355}, "sites": [["Sr", "1a", 0, 0, 0], ["Ti", "1d", "1/3", "2/3", 0.5], ["Te", "1f", "2/3", "1/3", 0.5], ["O", "6l", 0.3852, 0.006, 0.7019]], "relaxed_in": "r²SCAN", "starting_structure": "a calculated one, made by putting other elements into a structure from the Materials Project or the Crystallography Open Database and relaxing it with the learned potential PET-OMat"}, "ground_state": {"method": "r²SCAN", "program": "dft", "energy_above_hull_meV_per_atom": 0, "magnetic_order": "none"}, "run_times": {"this_property": ["r²SCAN single point with band energies, 2 runs (9 atoms, 81 k-points): 12 s (bands at 65 k-points) and 13 s (bands at 57 k-points) on 4 vCPUs (AMD EPYC).", "r²SCAN single point with band energies, 3 runs (9 atoms, 81 k-points): from 8 s to 13 s (both of those: bands at 320 k-points) on 16 vCPUs (AMD EPYC), summing to 31 s.", "BoltzTraP2, band interpolation and Boltzmann transport (9 atoms, 4 bands, 324 irreducible k-points): 6 s on 4 vCPUs (Intel Xeon).", "Together these used 10 vCPU-minutes."]}}